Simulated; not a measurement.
{"defect": "a dangling bond on O, backed by two Al", "passivant": "H", "place": "1.3 Å into the amorphous Al₂O₃ from interface 1, monolayer WSe₂ under amorphous Al₂O₃", "stack": "amorphous Al₂O₃ on monolayer WSe₂", "series": ["H on the dangling bonds in a stack of amorphous Al₂O₃ on monolayer WSe₂"], "model": "The clean cell has 220 atoms and is 13.2 × 11.4 Å in the plane. It repeats 6 Å of monolayer WSe₂ and 13 Å of amorphous Al₂O₃, with no vacuum. The periodic stack alternates unstrained monolayer WSe₂ with amorphous Al₂O₃, whose outermost O atoms are 11 Å apart, across van der Waals gaps. The oxide's faces have 2.7 H atoms per nm², in six hydroxyl groups and one water molecule that is bound to Al. The oxide was melted and quenched alone, between flat walls, on the learned potential NEP89, and then annealed on the learned potential PET-MAD, while a restraint kept the film from polarising along the normal. This one was chosen from 8 that r²SCAN+rVV10 relaxed, by their energies, gaps, built-in fields and odd coordinations. r²SCAN+rVV10 aged it by keeping whichever of 126 local disturbances lowered it, and relaxed its atoms and its period. It is one model of many possible local structures.", "method": "Plane-wave PAW DFT in our DFT code, with waves that fade out about a cutoff of 510 eV and end at 561, the one k-point (¼, ¼, ¼) and 0.01 eV of Gaussian smearing. The meta-GGA r²SCAN and the screened hybrid HSE06 each relaxed all the atoms, at a fixed lattice. In this stack r²SCAN has rVV10 and HSE06 has D3(BJ), and the others have no dispersion. In the model that corrects for periodic images, the sheet has its bulk crystal's permittivities over one layer's spacing, and a further 0.6 Å of vacuum, with smoothed edges, parts it from the insulator on each side. That width was fitted to the far atoms' potentials in 58 charged states of such stacks with glasses, and in five with h-BN. The learned potential PET-MAD, which knows no charge, relaxed 10 starts of the bare defect and 14 with the passivant, and proposed their forms. Rough neutral single points, and then the relaxed states' orbitals, suggested which charges could be stable with the Fermi level between about -1.6 and 3.0 eV on HSE06's scale below. No charge past ±4 was tried, nor past ±2 in a cell that differs from the clean one only by an O atom or an added H. r²SCAN relaxed the likeliest forms, and any that were built by rule, with the charge +3, +2, 0 or −1 when bare and 0 with the passivant. In each charge that the passivated one held, it also relaxed any new form among the lowest two that another learned potential found from those forms and 32 or more distortions. For the bare neutral, HSE06 also had three starts with the O pushed 0.45 Å aside. HSE06 relaxed the lowest of them, and further starts. Each charge's lowest state was then solved again with a free spin and a search for lower electronic states. A charge counts only if it stays at the defect, and its periodic images are removed by this study's own solution of Komsa and Pasquarello's model for layered dielectrics. The single points are only of the charges that HSE06 holds. So small a cell can't show a shallow level. A layer's band edges are calculated apart, in the same functional on a k-mesh, and lined up by the potential at its inner atoms. They are the bulk material's, and lack a thin layer's confinement, though a monolayer's are those of the lone sheet. A crystal's have r²SCAN's shift from spin–orbit coupling, which nothing else has, and a glass's lie in the tails of its bands. No energy has vibrations or temperature.", "known_errors": "Against 10 measured activation energies of H₂'s reaction with dangling bonds and of the H's loss, with zero-point terms, HSE06 was 0.35 eV off on average (16% of their size). That missed our marks, but beat predicting no change between like cases. The others' mean misses were: HISS 0.36 eV (17%), r²SCAN 0.39 eV (18%). At the Si and Ge of a channel, its barriers counted from H₂ in the gas were on average 0.33 eV too low (21%), and its energies to free an H atom 0.48 eV too high (18%). Some of the measured barriers count from H₂ dissolved in the oxide, which could move that first error by 0.1 eV (6%) either way. Those are all in Si, SiGe, SiC or SiO₂, and no other material's, passivant's or step's energy was checked. r²SCAN's anharmonic X–H stretches were on average 2.6% from 12 measured ones, some of them on free surfaces. That failed our check, as it did no better between like cases than predicting no change. Against 10 measured levels of dangling bonds at Si and SiC under SiO₂, HSE06 was 0.58 eV off on average (28% of the gap). That failed our check, as it did no better between like cases than predicting no change. On Si its +1/0 levels were on average 0.31 eV too low (28%), and its 0/−1 levels 0.13 eV too high (12%). On SiC those of a C adatom over a second-layer C, which may not be the measured centre, were 2.01 eV too high (62%). Against 46 measured levels of main-group defects in bulk crystals, placed in the middle of such stacks' channels, HSE06 gave a value for 43, and was 0.13 eV off on average (7% of the gap). That missed our marks, but beat predicting no change between like cases. Against 24 measured levels of transition metals placed likewise, HSE06 was 0.18 eV off on average (13% of the gap). That passed our check. Against 9 measured levels in insulators, which are less surely assigned, HSE06 gave a value for 7, and was 0.54 eV off on average (8% of the insulator's calculated gap), mostly too low. That missed our marks, but beat predicting no change between like cases. Against 36 measured valence offsets at insulators, HSE06 was 0.73 eV off on average (36% of their size), mostly too low. That missed our marks, but beat predicting no change between like cases. HSE06's isotropic hyperfine couplings were a median of 22% from 9 measured ones. That missed our marks, but beat predicting no change between like cases. A 4×4 k-mesh moved r²SCAN's formation energies of seven defects by up to 0.03 eV (about 1%) in a stack on Si that is 12 Å wide, and a Si vacancy's by 0.18 eV (about 5%) in one of 11 Å. The search for forms had one round unless the method says two, and it can miss a lower one, above all in a glass. After one round, a harder search put some charge over 0.1 eV lower in r²SCAN in 18 of 70 random defects, by 0.55 eV on average (19% of those formation energies) and up to 1.3. After two, a third round did so in 8 of 50 others, by 0.47 eV on average (23% of those formation energies) and up to 1.0. A state with fewer than two unpaired electrons had our DFT code's light search for lower electronic states, and its standard one lowered none of 180 such states. In 139 defects, VASP's r²SCAN levels on the same structures differed by 0.02 eV on average (0.8% of the first layer's HSE06 gap). In 73 cases drawn at random, a wider search from another seed found a passivated form over 0.1 eV lower in r²SCAN for 21, by up to 3.44 eV (74% of its binding energy). In 69 cases, VASP's r²SCAN binding energy on the same structures differed by 0.03 eV on average (0.5%).", "notes": ["The passivated site is the clean stack's own, which was built round this H.", "In each charge the search preferred forms in which the passivant stays as a cap on that atom. One with other bonds can be lower.", "The lone interstitial: In HSE06's charge +1 it brings the new bond O197–H221. In HSE06's charge −1 it brings the new bonds Al52–O200, Al74–H221, Al88–O153, Al88–H221 and Al100–O211.", "Bare: The defect may have further levels in its own layer's wider gap, since a charge whose orbital lies in the bands of monolayer WSe₂ can't be kept on it here.", "Bare: At a level outside the gap of monolayer WSe₂, one of the two charges would in time give its carrier to those bands. It stays at the defect here, since this thin cell's gap is wider or its own atoms hold it.", "With the passivant: No other charge was run, as no form had an orbital at the defect that could take one in that range. This cell can't show a shallow level.", "With the passivant: The defect may have further levels in its own layer's wider gap, since a charge whose orbital lies in the bands of monolayer WSe₂ can't be kept on it here."], "conventions": "Edges, levels and orbitals count from each functional's own valence edge of monolayer WSe₂, where that layer comes nearest to the bare defect, though a lone interstitial inside that layer counts from the edge at its own place. A built-in field makes that edge vary with depth, which moves any energy that changes the charge. A binding energy is what it takes to remove the passivant, and a reaction energy is negative where passivation gives energy off. An energy at an edge or at mid-gap has the Fermi level there in monolayer WSe₂, and each defect in its lowest held charge. Atoms keep their numbers in the clean stack, added ones follow those, and z runs across the layers. Each near atom is at its periodic image nearest the defect, so a bond may cross the cell's edge. An IAO charge is an atom's charge in our DFT code's intrinsic atomic orbitals.", "band_edges_eV": {"HSE06": {"monolayer WSe₂": {"valence": 0.0, "conduction": 1.75}, "amorphous Al₂O₃": {"valence": -2.4, "conduction": 3.04}}, "HISS": {"monolayer WSe₂": {"valence": 0.0, "conduction": 1.82}, "amorphous Al₂O₃": {"valence": -2.99, "conduction": 3.52}}, "TASK": {"monolayer WSe₂": {"valence": 0.0, "conduction": 1.49}, "amorphous Al₂O₃": {"valence": -1.88, "conduction": 4.24}}, "r²SCAN": {"monolayer WSe₂": {"valence": 0.0, "conduction": 1.41}, "amorphous Al₂O₃": {"valence": -1.73, "conduction": 2.56}}}, "binding_energy_eV": {"against a free H atom": {"with both in charge 0": {"HSE06": 5.06, "HISS": 5.16}, "at the valence edge": {"HSE06": 4.15, "HISS": 4.21, "r²SCAN": 3.86}, "at mid-gap": {"HSE06": 3.27, "HISS": 3.3, "r²SCAN": 3.16}, "at the conduction edge": {"HSE06": 2.4, "HISS": 2.39, "r²SCAN": 2.45}}, "against interstitial H, as found at one place 4.8 Å into the amorphous Al₂O₃": {"at the valence edge, where HSE06 gives that the charge +1": {"HSE06": 1.08, "r²SCAN": 1.06}, "at mid-gap, where HSE06 gives that the charge +1": {"HSE06": 1.08, "r²SCAN": 1.06}, "at the conduction edge, where HSE06 gives that the charge −1": {"HSE06": 0.69, "r²SCAN": 0.82}}}, "reaction_energy_at_mid-gap_eV": {"exchanging atoms with H₂ molecules": {"HSE06": -1.01, "HISS": -1.04, "r²SCAN": -0.82}}, "effect on the gap of monolayer WSe₂": {"bare, it has the charge −1 across the gap, as a fixed charge or an ionised acceptor; with the passivant, it is neutral across the gap": ["HSE06", "HISS", "r²SCAN"]}, "lowest_held_charges_as_the_Fermi_level_rises_through_that_gap": {"bare": {"HSE06": ["−1"], "HISS": ["−1"], "TASK": ["−1"], "r²SCAN": ["−1"]}, "passivated": {"HSE06": ["0"], "HISS": ["0"], "r²SCAN": ["0"]}}, "charge_transition_levels_eV": {"bare": {"0/−1": {"HSE06": -0.91, "HISS": -0.96, "TASK": -1.24}}, "passivated": "No deep level was found."}, "agreement_of_the_functionals": {"spread_of_the_binding_energy_at_mid-gap": "0.14 eV, or 4% of HSE06's binding energy", "all_give_the_reaction_with_the_elements_one_sign": true, "all_give_one_effect_on_the_gap": true}, "bare_at_mid-gap_in_HSE06": [{"charge": "−1", "net_spin_moment_mu_B": 0, "atoms": [{"atom": "O115", "bonds_angstrom": {"Al85": 1.709, "Al92": 1.747}, "bond_angles_degrees": [131.9], "iao_charge": -0.96, "iao_charge_in_the_clean_stack": -0.78}, {"atom": "Al74", "bonds_angstrom": {"O176": 1.758, "O197": 1.759, "O167": 1.79, "O152": 1.882}, "bond_angles_degrees": [87.9, 89.3, 93.0, 109.3, 121.7, 144.3], "iao_charge": 1.33, "iao_charge_in_the_clean_stack": 1.32}, {"atom": "O200", "bonds_angstrom": {"Al88": 1.697, "Al66": 1.703}, "bond_angles_degrees": [127.0], "iao_charge": -0.92, "iao_charge_in_the_clean_stack": -0.88}], "new_bonds_angstrom": {"Al98–O114": 1.95}, "broken_bonds_angstrom": {"Al74–O200": 2.88}, "largest_move_of_a_host_atom_angstrom": {"within 5 Å": 0.38, "beyond": 0.75}, "localised_orbitals": [{"eV": -1.86, "spin": "both", "filling": 1.0, "share_on_the_near_atoms": 0.43, "largest_shares": {"O115": 0.21, "O180": 0.07, "O114": 0.04, "Se47": 0.03}}], "included_correction_for_periodic_images_eV": 0.11}], "passivated_in_HSE06": [{"charge": "0", "net_spin_moment_mu_B": 0, "atoms": [{"atom": "O115", "bonds_angstrom": {"H213": 0.968, "Al85": 1.836, "Al92": 1.959}, "bond_angles_degrees": [105.4, 115.2, 124.3], "iao_charge": -0.78, "iao_charge_in_the_clean_stack": -0.78}, {"atom": "H213", "bonds_angstrom": {"O115": 0.968}, "iao_charge": 0.41, "iao_charge_in_the_clean_stack": 0.41}], "distances_across_the_defect_angstrom": {"O115–H213": 0.97}, "largest_move_of_a_host_atom_angstrom": {"within 5 Å": 0.0, "beyond": 0.0}, "included_correction_for_periodic_images_eV": 0.0, "near_atoms_angstrom": {"O115": [-0.24, 0.42, 0.03], "H213": [0.24, -0.42, -0.03], "Al85": [-1.89, 0.0, 0.71], "Al92": [0.83, 1.96, 0.6], "O137": [-1.29, -0.93, 2.05], "O116": [2.51, 1.35, 0.0], "O180": [-0.34, -2.82, 0.37], "O208": [1.17, 1.54, 2.33], "O114": [-0.58, 2.95, 0.54], "O136": [-2.98, -1.43, 0.33], "Se39": [-1.6, 0.5, -2.9], "Se46": [1.69, 0.5, -2.88], "O203": [-2.98, 1.37, 0.83], "Al108": [-1.84, -2.63, 1.12], "O170": [2.57, -0.72, 2.12], "H216": [2.34, -2.69, -0.34], "Al78": [3.37, 0.52, 1.28], "Se36": [0.05, -2.33, -2.87], "Al69": [-2.15, 2.91, 1.21]}}], "hydrogen's_vibrations_in_r²SCAN": {"charge": "0", "stretches_with_only_that_bond's_atoms_moving_per_cm": [{"bond": "O115–H213", "length_angstrom": 0.974, "with_H": {"harmonic": 3629, "anharmonic_fundamental": 3446}, "with_D": {"harmonic": 2642, "anharmonic_fundamental": 2545}}], "harmonic_modes_of_its_H_with_all_other_atoms_held_per_cm": [561, 1015, 3529], "their_zero_point_energy_eV": {"H": 0.316, "D": 0.224}}, "run_times": ["r²SCAN relaxation in our DFT code, 38 runs (219 to 221 atoms): 127 to 2,061 s each on 16 vCPUs (AMD EPYC, Intel Xeon).", "search of the defect's forms with the learned potential PET-MAD, 4 runs (219 to 221 atoms): 130 to 378 s each on 16 vCPUs (AMD EPYC, Intel Xeon).", "r²SCAN single point with a search for lower states in our DFT code, 5 runs (219 to 221 atoms): 331 to 605 s each on 16 vCPUs (AMD EPYC, Intel Xeon).", "r²SCAN rough single points on the proposed forms in our DFT code, 7 runs (219 to 221 atoms): 90 to 245 s each on 16 vCPUs (AMD EPYC, Intel Xeon).", "HSE06 relaxation in our DFT code (220 atoms): 34 s on one H200.", "HSE06 single point with a search for lower states in our DFT code, 3 runs (220 to 221 atoms): 37 to 45 s each on one H200.", "HSE06 relaxation in our DFT code, 7 runs (219 to 221 atoms): 409 to 4,675 s each on 16 vCPUs (AMD EPYC, AMD EPYC 9755, Intel Xeon).", "HSE06 single point with a search for lower states in our DFT code, 2 runs (219 to 220 atoms): 858 to 1,680 s each on 32 vCPUs (AMD EPYC, Intel Xeon).", "HSE06 relaxation in our DFT code, 4 runs (219 atoms): 36 to 104 s each on one H100.", "HSE06 single point with a search for lower states in our DFT code (219 atoms): 43 s on one H100.", "HISS single point with a search for lower states in our DFT code, 2 runs (219 to 220 atoms): 72 to 80 s each on one H100.", "HISS single point with a search for lower states in our DFT code, 2 runs (219 to 220 atoms): 1,009 to 1,512 s each on 32 vCPUs (AMD EPYC, Intel Xeon).", "TASK single point with a search for lower states in our DFT code (219 atoms): 16 s on one H100.", "TASK single point with a search for lower states in our DFT code, 2 runs (219 to 220 atoms): 304 to 542 s each on 16 vCPUs (AMD EPYC, Intel Xeon).", "relaxations with a learned potential, and not DFT, 5 runs (220 to 221 atoms): 8 to 18 s each on one shared H100.", "r²SCAN displacements of hydrogen in our DFT code (220 atoms): 362 s on 16 vCPUs (AMD EPYC)."]}